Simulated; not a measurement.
{"formula": "Ba2Zn3Sn5", "space_group": "Ibam", "property": "plasma frequency and Fermi velocity", "method": {"name": "r²SCAN", "program": "The DFT code and BoltzTraP2 26.3.1", "known_error": "In our tests on 28 metals, its plasma frequencies missed the measured ones by 13% in the median and were mostly too high, most of all in the magnets Fe and FeSn, at 1.7 and 2.6 times the measured."}, "notes": ["BoltzTraP2 interpolated the bands from 4426 irreducible k-points. The sums over the Fermi surface are at 300 K, without spin–orbit coupling. The plasma frequency is Drude's, unscreened. All electrons are taken to have one mean free path λ, which isn't calculated. Correlations that make electrons heavier are left out.", "The remaining notes are on the crystal's structure and ground state.", "r²SCAN puts grey tin, the reference for Sn, about 0.1 eV per atom too far below white tin, the metal (against the real difference in Mehl et al., arXiv:2010.07168). So a metal's formation energy can be about 0.1 eV too high for each Sn atom, as our fit to measured intermetallics also finds, with a wide scatter. That changes its energy above the hull only where elemental Sn is a competing phase."], "structure": {"cell": {"a": 11.103, "b": 14.032, "c": 6.983}, "sites": [["Ba", "8j", 0.2411, 0.1254, 0], ["Zn", "4a", 0, 0, 0.25], ["Zn", "8j", 0.1287, 0.3778, 0], ["Sn", "4b", 0.5, 0, 0.25], ["Sn", "8g", 0, 0.2594, 0.25], ["Sn", "8j", 0.1302, 0.8851, 0]], "relaxed_in": "r²SCAN", "starting_structure": "a calculated one from the Alexandria database"}, "values": {"plasma_frequency_eV": 4.24, "rms_fermi_velocity_1e5_m_per_s": 8.07, "resistivity_times_mean_free_path_1e-16_ohm_m2": 23.8, "lowest_plasma_frequency_eV": 1.88, "highest_plasma_frequency_eV": 5.09, "resistivity_times_mean_free_path_along_best_axis_1e-16_ohm_m2": 17.1, "resistivity_times_mean_free_path_along_worst_axis_1e-16_ohm_m2": 94.8}, "ground_state": {"method": "r²SCAN", "program": "dft", "energy_above_hull_meV_per_atom": 28, "magnetic_order": "none"}, "notes_on_the_results": {"notes": ["The plasma frequency is 5.09 eV along b, 4.95 along c and 1.88 along a, with a root mean square of 4.24. On their own k-mesh, these sums have 0.29 states per eV and atom at the Fermi level.", "The resistivity times λ is 17.1 × 10⁻¹⁶ Ω m² along b, 17.6 along c and 94.8 along a, with a harmonic mean of 23.8."]}, "run_times": {"this_property": ["r²SCAN single point with band energies, 13 runs (20 atoms, 96 k-points): from 24 s (bands at 192 k-points) to 4.8 min (bands at 1,475 k-points) on 16 vCPUs, summing to 29 min.", "BoltzTraP2, band interpolation and Boltzmann transport, 5 runs (20 atoms, 8 bands): from 4 s (38 irreducible k-points) to 12 s (1,408 irreducible k-points) on 4 vCPUs (Intel Xeon), summing to 32 s.", "BoltzTraP2, band interpolation and Boltzmann transport (20 atoms, 8 bands, 4,426 irreducible k-points): 72 s on 32 vCPUs (AMD EPYC).", "Together these used 8.4 vCPU-hours."]}}